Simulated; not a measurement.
{"formula": "Ba2Sb2O2Se3", "space_group": "C2/m", "property": "Seebeck coefficient against doping and temperature", "of": {"carriers": "electrons"}, "method": {"name": "Boltzmann equation at a constant relaxation time, on HSE06's bands with spin–orbit coupling, as our own script fitted them to its levels and r²SCAN's", "program": "The DFT code and BoltzTraP2 26.3.1", "known_error": "In our only tests with gaps over 1 eV in r²SCAN, on three oxides and TiCoSb, whose gaps reach 2.2 eV, it fell short of all 14 measured coefficients, typically by a third. Our checks add no k-points between the lines that a note describes, so a value can occasionally be off by several times what they show, above all where many bands cross near an edge, as in a supercell."}, "notes": ["Each mass is that of one parabolic band with as many electrons and the same conductivity or Seebeck coefficient.", "While one sign of carrier conducts, the coefficient depends on how the relaxation time changes with energy, and not on its length. The second set of values has scattering in proportion to the density of states, which in doped crystals missed measurements by more, nearly always falling short, and sometimes had the wrong sign.", "The highest power factor is sought among the dopings of 10¹⁷ to 10²¹ per cm³ that give the coefficient the carriers' own sign, and leave the Fermi level within 0.5 eV of the gap.", "Doping only moves the Fermi level in the static crystal's bands, which is crude at 10²¹ per cm³. Phonon drag and polarons are left out, and whether the crystal can be so doped or so heated isn't calculated.", "The remaining notes are on the crystal's structure and ground state.", "Without spin–orbit coupling, a narrow gap in r²SCAN+rVV10 of a compound of Sb, Te, Hg or Tl can be too wide as well as too narrow."], "caution": "Some of these results are doubtful; see the notes after them.", "structure": {"cell": {"a": 13.799, "b": 4.124, "c": 9.844, "beta": 124.41}, "sites": [["Ba", "4i", 0.0937, 0, 0.3903], ["Sb", "4i", 0.3129, 0, 0.8584], ["O", "4i", 0.3152, 0, 0.662], ["Se", "2a", 0, 0, 0], ["Se", "4i", 0.3586, 0, 0.2843]], "relaxed_in": "r²SCAN+rVV10", "starting_structure": "a guess, made by putting other elements into another crystal's structure, and relaxing or resizing it with learned potentials"}, "values": {"net_doping_per_cm3": [1e+18, 1e+19, 1e+20, 1e+21], "seebeck_coefficient_microvolt_per_K": {"300 K": [-566, -367, -170, -10], "600 K": [-620, -421, -222, -24], "900 K": [-645, -447, -248, -45]}, "seebeck_coefficient_with_scattering_by_density_of_states_microvolt_per_K": {"300 K": [-560, -362, -168, -22], "600 K": [-620, -422, -224, -28], "900 K": [-646, -449, -250, -36]}, "seebeck_coefficient_by_axis_microvolt_per_K": {"best conducting": {"300 K": [-566, -368, -172, -11], "600 K": [-622, -423, -224, -24], "900 K": [-647, -449, -249, -42]}, "second": {"300 K": [-554, -355, -154, null], "600 K": [-588, -389, -186, null], "900 K": [-606, -422, -224, -189]}, "third": {"300 K": [null, null, null, null], "600 K": [null, null, null, null], "900 K": [null, null, null, null]}}, "conductivity_over_relaxation_time_1e18_per_ohm_m_s": {"300 K": [0.068, 0.67, 6.6, 48], "600 K": [0.063, 0.63, 6.2, 45], "900 K": [0.058, 0.58, 5.7, 42]}, "conductivity_over_relaxation_time_by_axis_1e18_per_ohm_m_s": {"best conducting": {"300 K": [0.19, 1.9, 19, 140], "600 K": [0.18, 1.8, 17, 130], "900 K": [0.17, 1.6, 16, 120]}, "second": {"300 K": [0.01, 0.1, 0.95, null], "600 K": [0.0078, 0.078, 0.73, null], "900 K": [0.0062, 0.062, 0.58, 3.1]}, "third": {"300 K": [null, null, null, null], "600 K": [null, null, null, null], "900 K": [null, null, null, null]}}, "undoped_seebeck_coefficient_microvolt_per_K": {"900 K": -45}, "undoped_seebeck_coefficient_with_scattering_by_density_of_states_microvolt_per_K": {"900 K": 85}, "undoped_seebeck_coefficient_by_axis_microvolt_per_K": {"best conducting": {"900 K": -464}, "second": {"900 K": 839}, "third": {"900 K": 693}}, "undoped_conductivity_over_relaxation_time_1e18_per_ohm_m_s": {"900 K": 0.0026}, "undoped_conductivity_over_relaxation_time_by_axis_1e18_per_ohm_m_s": {"best conducting": {"900 K": 0.0053}, "second": {"900 K": 0.0022}, "third": {"900 K": 0.00039}}, "undoped_carriers_of_each_sign_per_cm3": {"900 K": 2.4e+16}, "fermi_level_above_the_conduction_band_bottom_eV": {"300 K": [-0.12, -0.05, 0.02, 0.25], "600 K": [-0.27, -0.15, -0.02, 0.25], "900 K": [-0.44, -0.26, -0.07, 0.25]}, "conductivity_mass_in_electron_masses": {"300 K": [0.42, 0.42, 0.43, 0.58], "600 K": [0.45, 0.45, 0.46, 0.63], "900 K": [0.49, 0.49, 0.5, 0.68]}, "seebeck_mass_in_electron_masses": {"300 K": [1.7, 1.7, 1.6, 0.35], "600 K": [1.3, 1.3, 1.2, 0.4], "900 K": [1.1, 1.1, 1.0, 0.51]}, "highest_power_factor_over_relaxation_time_1e10_W_per_m_K2_s": {"300 K": 19, "600 K": 32, "900 K": 39}, "doping_at_that_power_factor_per_cm3": {"300 K": 1e+20, "600 K": 2e+20, "900 K": 2e+20}, "seebeck_coefficient_at_that_power_factor_microvolt_per_K": {"300 K": -170, "600 K": -179, "900 K": -187}, "gap_of_these_bands_eV": 1.39}, "ground_state": {"method": "r²SCAN+rVV10", "program": "dft", "energy_above_hull_meV_per_atom": 0, "magnetic_order": "none"}, "notes_on_the_results": {"notes": ["The bands are r²SCAN's, corrected by a fit to HSE06's own levels at 41 k-points. Near the edges the fit misses a point that is left out of it by about 2 meV, on average.", "The bands have a gap of 1.39 eV, against a gap of 1.12 eV in r²SCAN with spin–orbit coupling.", "Within 0.3 eV of their bottom, the conduction bands have minima at the zone-boundary point k = (1, 0, −0.5) (one valley). Here k is in the reciprocal axes of the conventional cell. Valleys with a barrier of under 15 meV between them count as one. Where two bands cross, the interpolation can make the crossing look like a valley.", "The sums count the calculated bands' states within 1.2 eV of the band edges, with BoltzTraP2's limit on the Fermi function's argument (fd._FD_XMAX) set to 60. For the second set, our script finds the mean squared velocity at each energy in bins of 0.005 meV, on up to eight randomly shifted k-meshes.", "BoltzTraP2 interpolated the bands from 1,111 k-points that symmetry leaves distinct, and misses further points near the edges by about 1 meV. The crystal's lattice planes lie up to 8.1 Å apart, so each k-point near a band edge was put on a line of 12 across the zone, at right angles to those planes. As a check, the sums were repeated with lines of half as many, and with a Fourier series that is smoother from one line to the next, each time with other random shifts. That changes the given tables of Seebeck coefficients and conductivities by 3% or less, with a coefficient's size taken as at least 86 μV/K and at most 500. The values along an axis are null wherever it conducts under 2% as well as the best, since the fit's errors of a few meV can exceed the bands' own dispersion along it.", "The undoped values hang on the gap, and the coefficient above all on the assumption that electrons and holes have the same relaxation time. At 900 K the two sets disagree even in its sign, so the bands alone don't settle it. At 900 K they hold only for a perfect crystal, since a real one's defects can outnumber so few carriers. At 300 and 600 K so few carriers cross the gap that they aren't given.", "The values without an axis are for grains of all orientations side by side. In so low a symmetry the axes are the conductivity's principal ones, which are found anew at each doping and temperature. It can conduct under 5% as well along the second and along the third as it does at best, so the coefficient there is of little use, and a few carriers of the other sign can set it."]}, "run_times": {"this_property": ["r²SCAN single point, 2 runs (9 atoms): 7 s (48 k-points) and 16 s (180 k-points) on 4 vCPUs (AMD EPYC).", "r²SCAN single point with band energies, 2 runs (9 atoms, 48 k-points): 10 s (bands at 15 k-points) and 19 s (bands at 89 k-points) on 4 vCPUs (AMD EPYC).", "r²SCAN+SOC single point with band energies, 8 runs (9 atoms, 48 k-points): from 10 s (bands at 19 k-points) to 36 s (bands at 126 k-points) on 16 vCPUs (AMD EPYC), summing to 2.9 min.", "Gaussian-process model of a hybrid's correction to the bands, 3 runs: 1 to 2 s each on 4 vCPUs (AMD EPYC), summing to 5 s.", "HSE06+SOC single point with band energies, 2 runs (9 atoms, 24 k-points, light settings): 92 s (bands at 12 k-points) and 1.9 min (bands at 18 k-points) on 16 vCPUs (AMD EPYC).", "r²SCAN+SOC single point with band energies, 5 runs (9 atoms, 48 k-points): from 30 s to 40 s (both of those: bands at 126 k-points) on 16 vCPUs (Intel Xeon), summing to 2.9 min.", "BoltzTraP2, band interpolation and Boltzmann transport, 3 runs (9 atoms, 4 bands): from 14 s to 19 s (both of those: 1,111 irreducible k-points) on 4 vCPUs (AMD EPYC), summing to 49 s.", "BoltzTraP2, band interpolation and search for valleys (9 atoms, 4 bands, 486 irreducible k-points): 6 s on 4 vCPUs (AMD EPYC).", "Together these used 2.6 vCPU-hours."]}}